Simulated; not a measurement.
{"formula": "Ta", "space_group": "Im-3m", "property": "dilute substitutional solute", "of": {"solute": "Bi"}, "method": {"name": "r²SCAN supercell, relaxed in a fixed cell and corrected for its strain", "program": "dft", "known_error": "In pure non-magnetic metals, plain r²SCAN missed 22 measured heats of solution by 0.13 eV on average and up to 0.5, 32 changes of volume by 0.6 Å³ and up to 3.8, with transition metals' the worst, and 18 bindings with a vacancy by 0.07 eV and up to 0.2, and all three heats at saturation were 0.3 to 0.7 eV too high."}, "notes": ["One atom of Bi took the place of one of Ta in a supercell of 54 atoms that repeats every 9.9 Å, and the atoms were relaxed in the fixed cell.", "No site between the atoms was calculated. Each relaxation kept its starting symmetry, so a lower form with less would have been missed. Zero-point motion and the entropy of vibrations are left out.", "The values leave out spin–orbit coupling.", "The remaining notes are on the crystal's structure and ground state.", "A real form can lie above another if it is made at high pressure or temperature. DFT can also misrank two forms, as r²SCAN puts rutile above anatase, and hcp Co above bcc."], "caution": "The crystal's structure or ground state is in some doubt; see the notes after the results.", "values": {"replaces": "Ta", "heat_of_solution_from_its_element_eV": 0.66, "heat_of_solution_at_saturation_eV": 0.66, "change_of_volume_Å3_per_solute_atom": 5.9, "strongest_binding_with_a_neighbouring_vacancy_eV": 0.53}, "structure": {"cell": {"a": 3.305}, "sites": [["Ta", "2a", 0, 0, 0]], "relaxed_in": "r²SCAN", "starting_structure": "a measured one from the Crystallography Open Database"}, "ground_state": {"method": "r²SCAN", "program": "dft", "energy_above_hull_meV_per_atom": 9, "magnetic_order": "none"}, "notes_on_the_results": {"notes": ["Its heat of solution is 0.66 eV, counted from rhombohedral Bi (space group R-3m). None of the compounds of Bi that were calculated would form first, so the heat at saturation is the same. The higher that is, the less dissolves.", "Relaxing moves the nearest atoms: 14 Ta by 0.01 to 0.12 Å outwards. By the cell's stress and the host's bulk modulus, each atom of Bi would swell the crystal by 5.9 Å³, or 33% of a mean atom's volume. For the fixed cell's strain, 0.01 eV has been taken off its energy there. No moment was put on the solute.", "Its binding energy with a vacancy of Ta at 2.86 Å is 0.53 eV, so they attract. There the Bi moves 0.16 Å towards the empty site. With other neighbours it is 0.26 eV for Ta at 3.30 Å. Each is counted from the solute and the vacancy in cells of their own, with every cell corrected for its strain.", "The remaining notes are on the crystal's structure and ground state.", "The crystal lies 9 meV per atom above another structure of this formula, a measured one (COD 2105715) in space group P-42_1m."]}, "run_times": {"this_property": ["Choice of a supercell: 4 s on 16 vCPUs (Intel Xeon).", "r²SCAN single point, 3 runs (1 atom, 6,912 k-points): 4 to 5 s each on 4 vCPUs (AMD EPYC), summing to 14 s.", "r²SCAN single point, 8 runs: from 24 s (53 atoms, 3×3×3 k-mesh, spin-polarised) to 1.7 min (53 atoms, 128 k-points) on 16 vCPUs (AMD EPYC), summing to 7.2 min.", "r²SCAN relaxation in a fixed cell, 8 runs (3×3×3 k-mesh): from 13 s (54 atoms, 3 steps) to 65 s (53 atoms, 7 steps) on 16 vCPUs (AMD EPYC), summing to 4.6 min.", "Together these used 3.2 vCPU-hours.", "Its runs, timed or not, include those on the perfect crystal, but not any shared ones behind its elements' energies and its competing phases."]}}